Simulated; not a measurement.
{"material": "amorphous SiO₂/largely crystalline HfO₂ with an oxide layer of 75% Zr and 25% Pr", "family": "dipole layers between amorphous silica and largely crystalline hafnia", "design": {"dopant": "Pr", "codopant": "Zr", "share": 75}, "added_cations_1e14_per_cm2": {"Pr": 1.81, "Zr": 5.44}, "method": "Learned potentials made this structure. NEP89 quenched the two films, and PET-MAD relaxed them, and then, with every mass set to 25 u, melted the middle of the stack at 5000 K, held it at 3200 K for 4.5 ps, cooled it to 1400 K in 9 ps and then to 100 K, and relaxed it. r²SCAN in our DFT code at 500 eV (PAW, Γ point, dipole correction) then relaxed it for up to 12 steps, towards 0.12 eV/Å. Atoms tagged 0 stayed where the potentials put them, and those tagged 2 moved as one body. The undoped stacks' and crystalline oxides' values were calculated beforehand in our DFT code, with the same PAW files. A threshold shift is the vacuum step of a blank, which is the same stack with a layer of HfO₂, less this stack's. The learned potential is poor for open 4f shells, so it melted La in place of Pr, and only the DFT relaxation tells the two apart. There Pr is trivalent, with its 4f electrons held in the core, so their levels are left out of the gap.", "check_against_measurements": "This method missed its check: for six elements, differences between mean shifts were 0.32 V off, where 0.25 was allowed and predicting no change gives 0.44. That supports a large change's direction, and not its size. The other quantities are unchecked. No measured shift was compared for Pr. No measured shift was compared for Zr.", "limits": "There is no silicon channel, gate metal or fixed charge, and the layer was put at the interface by hand. The potentials have no explicit long-range electrostatics. PET-MAD's energies favour large dipoles more than r²SCAN's do, so it probably exaggerates differences between layers. The slab's free faces can set its gap. The melt's height is fixed by an assumed volume for each oxide, which the added thickness mostly repeats.", "note": "This is one small glass. Its step scatters from glass to glass by 0.6 to 1.2 V, depending on the layer, so only the mean of many is a prediction. A state's shares are as our DFT code divides it among the atoms, and another division would give other shares.", "caution": "Some of these results are doubtful; see the notes after them.", "zero_of_the_shifts": "The blank only adds HfO₂ to HfO₂, which should shift nothing, yet its vacuum step lies 0.26 ± 0.05 V from that of the stack with no layer, for an unknown cause. So the zero of these shifts is unsure by about that much, and those from the blank were mostly more negative than the measured ones.", "threshold_shift_of_all_cells_V": {"mean": -0.261, "standard_error": 0.068, "cells": 128, "mean_from_the_stack_with_no_layer": 0.004}, "r2SCAN": {"vacuum_step_hafnia_less_silica_eV": -1.68, "slab_gap_eV": 4.316, "highest_filled_state_shares": {"O": 0.96, "Si": 0.02, "Hf": 0.01, "Zr": 0.01, "Pr": 0.0}, "lowest_empty_state_shares": {"O": 0.39, "Si": 0.0, "Hf": 0.6, "Zr": 0.01, "Pr": 0.0}, "threshold_shift_V": 0.136, "largest_force_left_eV_per_angstrom": 0.082, "dopants": {"Pr": {"effective_coordination_number": 6.61, "oxygen_bond_angstrom": 2.491, "share_of_its_oxygens_on_Si": 0.53, "share_of_its_oxygens_on_Hf": 0.27}, "Zr": {"effective_coordination_number": 5.3, "oxygen_bond_angstrom": 2.084, "share_of_its_oxygens_on_Si": 0.46, "share_of_its_oxygens_on_Hf": 0.42}}, "Si_O_Si_bridges": 40, "oxygens_on_one_Si": 17, "O_O_bonds": 0}, "structure_from_the_learned_potentials": {"cell_angstrom": [10.5, 10.5, 29.0], "elements": "O Si Si Si O O O Si O O O O O O O Si O O Si Si O O Si O O Si O O Si O Si O Si O Si O O O Si O O O O O Si Si O O O Si O O O O Si O O Si O O O O O Si O Si O Si Si Si O O O O O Hf O Hf O O Hf Hf Hf Hf Hf O O O Hf O O O O Hf O Hf O O O O O O O O O O O O O Hf O Hf Hf O Hf Hf O O O O Hf Hf O O O Hf O O Hf O Hf Hf Hf O O O Hf O O O O Hf O O Zr O Pr O O O Zr O O O Zr O Zr O Pr O Zr O O O O O Zr", "tags": "11101010011010101100010010001110100001111110111101101010100001010011101011112111111121212122222122121222122212212221111121112221112222112212212111111111111111111111111", "positions_angstrom": [[0.066, 3.926, 11.786], [5.996, 8.554, 10.092], [6.907, 3.312, 12.224], [6.634, 8.382, 7.326], [4.807, 2.821, 15.953], [3.826, 2.789, 8.641], [8.838, 4.596, 15.714], [9.465, 2.589, 8.094], [0.504, 2.255, 7.63], [2.09, 8.297, 11.179], [0.674, 5.143, 9.541], [0.215, 10.23, 7.588], [8.588, 1.298, 16.214], [9.564, 5.928, 5.907], [6.286, 9.499, 11.353], [0.152, 10.073, 5.952], [9.58, 1.577, 12.323], [6.53, 4.555, 11.268], [8.408, 1.641, 5.657], [4.251, 2.934, 7.102], [5.741, 6.997, 7.328], [4.152, 1.45, 10.927], [5.97, 5.375, 7.249], [7.142, 5.053, 6.185], [6.576, 7.036, 10.373], [5.689, 0.572, 5.919], [8.088, 7.968, 6.783], [10.138, 7.206, 8.217], [8.706, 1.288, 10.911], [0.04, 8.698, 12.808], [7.01, 5.5, 10.038], [8.391, 1.663, 7.292], [3.092, 2.191, 9.982], [6.766, 9.087, 8.768], [2.854, 0.858, 5.965], [1.548, 0.157, 5.293], [4.211, 0.313, 5.249], [1.727, 1.251, 9.71], [10.029, 6.31, 9.577], [8.551, 7.007, 16.556], [8.258, 3.735, 13.014], [9.218, 6.783, 14.112], [2.485, 3.522, 10.737], [4.683, 4.481, 6.802], [0.956, 7.527, 12.044], [3.665, 8.306, 11.493], [3.539, 4.048, 13.943], [9.253, 2.224, 9.676], [3.076, 2.492, 6.04], [8.322, 6.053, 15.252], [1.741, 5.81, 11.826], [6.43, 4.784, 8.685], [10.233, 7.176, 10.941], [9.149, 4.119, 7.698], [9.741, 3.11, 12.861], [2.651, 0.53, 7.575], [4.379, 8.522, 10.034], [9.586, 7.378, 6.684], [9.504, 0.503, 5.259], [8.792, 3.213, 5.258], [6.974, 1.133, 5.069], [5.738, 2.839, 13.245], [6.045, 9.573, 6.414], [4.454, 2.773, 14.39], [5.433, 1.809, 6.956], [8.686, 4.574, 6.204], [8.762, 10.235, 10.744], [5.614, 6.836, 15.558], [1.276, 4.547, 10.922], [1.196, 0.878, 8.209], [8.601, 5.596, 9.837], [10.424, 8.464, 5.786], [8.083, 5.101, 19.323], [1.136, 5.363, 16.746], [10.281, 0.423, 18.275], [8.621, 6.933, 18.57], [10.187, 1.433, 22.116], [3.324, 4.04, 19.817], [8.423, 0.084, 20.021], [6.683, 7.672, 18.632], [8.453, 1.316, 18.35], [9.973, 4.14, 19.835], [10.293, 9.508, 19.814], [6.721, 9.398, 19.719], [6.687, 5.212, 23.505], [10.465, 5.875, 19.099], [4.938, 9.164, 23.869], [2.876, 5.785, 18.974], [4.938, 7.796, 22.399], [4.875, 2.723, 20.307], [3.182, 3.962, 21.919], [6.686, 6.68, 22.11], [10.19, 3.962, 21.922], [10.186, 5.211, 23.508], [3.184, 1.433, 22.114], [6.636, 3.741, 19.816], [4.934, 3.915, 23.869], [1.439, 9.161, 23.871], [5.333, 6.103, 16.952], [10.186, 6.681, 22.114], [6.739, 0.047, 13.754], [1.439, 3.914, 23.881], [1.436, 1.104, 23.931], [8.436, 1.107, 23.93], [1.181, 10.07, 14.901], [8.433, 6.359, 23.928], [6.694, 3.96, 21.922], [4.938, 1.105, 23.923], [1.507, 8.145, 20.126], [4.937, 2.546, 22.398], [6.694, 9.209, 21.916], [1.462, 1.59, 18.43], [1.436, 7.796, 22.396], [1.435, 6.357, 23.928], [8.437, 7.798, 22.397], [1.444, 7.014, 18.093], [5.179, 5.14, 19.741], [1.575, 0.24, 20.016], [8.452, 2.726, 20.254], [10.205, 8.241, 18.247], [10.187, 10.458, 23.502], [3.245, 9.542, 19.681], [5.053, 0.052, 19.372], [6.108, 8.38, 15.636], [3.188, 6.682, 22.114], [6.689, 10.461, 23.501], [10.189, 9.21, 21.915], [3.348, 8.194, 18.115], [4.785, 6.805, 18.702], [4.843, 8.144, 20.313], [1.436, 2.548, 22.405], [8.439, 2.55, 22.403], [3.186, 10.457, 23.5], [8.442, 3.916, 23.88], [5.208, 0.254, 16.292], [1.371, 3.099, 20.125], [3.186, 5.21, 23.506], [6.69, 1.432, 22.111], [9.068, 9.59, 14.889], [4.938, 6.358, 23.931], [8.44, 9.164, 23.872], [3.2, 5.926, 13.43], [3.186, 9.209, 21.914], [0.977, 1.932, 16.395], [10.271, 0.917, 15.1], [10.031, 3.069, 18.138], [3.352, 9.439, 15.594], [1.609, 7.194, 13.66], [3.95, 9.425, 12.656], [10.475, 2.902, 14.285], [0.14, 8.182, 14.876], [4.205, 6.874, 12.064], [7.208, 1.939, 11.347], [2.946, 0.325, 17.814], [0.078, 3.869, 16.275], [1.531, 7.932, 16.288], [4.77, 1.616, 17.652], [7.349, 10.177, 17.838], [8.268, 8.857, 12.508], [4.145, 6.964, 14.856], [5.162, 0.53, 12.45], [8.575, 8.063, 20.288], [3.933, 1.282, 13.968], [6.76, 6.012, 14.741], [6.636, 2.436, 18.268], [3.154, 2.865, 18.22], [7.097, 10.144, 15.725]]}, "structure_after_r2SCAN": {"cell_angstrom": [10.5, 10.5, 29.0], "elements": "O Si Si Si O O O Si O O O O O O O Si O O Si Si O O Si O O Si O O Si O Si O Si O Si O O O Si O O O O O Si Si O O O Si O O O O Si O O Si O O O O O Si O Si O Si Si Si O O O O O Hf O Hf O O Hf Hf Hf Hf Hf O O O Hf O O O O Hf O Hf O O O O O O O O O O O O O Hf O Hf Hf O Hf Hf O O O O Hf Hf O O O Hf O O Hf O Hf Hf Hf O O O Hf O O O O Hf O O Zr O Pr O O O Zr O O O Zr O Zr O Pr O Zr O O O O O Zr", "tags": "11101010011010101100010010001110100001111110111101101010100001010011101011112111111121212122222122121222122212212221111121112221112222112212212111111111111111111111111", "positions_angstrom": [[0.066, 4.068, 11.669], [6.031, 8.57, 10.1], [6.972, 3.351, 12.171], [6.634, 8.382, 7.326], [4.97, 3.016, 15.824], [3.826, 2.789, 8.641], [8.997, 4.803, 15.533], [9.465, 2.589, 8.094], [0.504, 2.255, 7.63], [2.152, 8.366, 11.157], [0.754, 5.213, 9.492], [0.215, 10.23, 7.588], [8.773, 1.541, 16.066], [9.564, 5.928, 5.907], [6.356, 9.504, 11.363], [0.152, 10.073, 5.952], [9.672, 1.679, 12.297], [6.563, 4.583, 11.236], [8.408, 1.641, 5.657], [4.251, 2.934, 7.102], [5.741, 6.997, 7.328], [4.183, 1.46, 10.9], [5.97, 5.375, 7.249], [7.142, 5.053, 6.185], [6.569, 7.04, 10.342], [5.689, 0.572, 5.919], [8.088, 7.968, 6.783], [10.138, 7.206, 8.217], [8.779, 1.325, 10.91], [0.167, 8.844, 12.751], [7.041, 5.522, 10.009], [8.391, 1.663, 7.292], [3.094, 2.195, 9.972], [6.766, 9.087, 8.768], [2.854, 0.858, 5.965], [1.548, 0.157, 5.293], [4.211, 0.313, 5.249], [1.734, 1.253, 9.709], [10.068, 6.33, 9.576], [8.781, 7.232, 16.375], [8.306, 3.79, 12.97], [9.301, 6.998, 13.929], [2.507, 3.525, 10.732], [4.683, 4.481, 6.802], [1.004, 7.605, 12.008], [3.717, 8.398, 11.491], [3.58, 4.124, 13.855], [9.286, 2.265, 9.676], [3.076, 2.492, 6.04], [8.464, 6.254, 15.096], [1.853, 5.864, 11.778], [6.43, 4.784, 8.685], [10.282, 7.205, 10.939], [9.149, 4.119, 7.698], [9.81, 3.238, 12.772], [2.651, 0.53, 7.575], [4.418, 8.627, 10.033], [9.586, 7.378, 6.684], [9.504, 0.503, 5.259], [8.792, 3.213, 5.258], [6.974, 1.133, 5.069], [5.777, 2.884, 13.151], [6.045, 9.573, 6.414], [4.522, 2.87, 14.297], [5.433, 1.809, 6.956], [8.686, 4.574, 6.204], [8.849, 10.278, 10.754], [5.759, 7.055, 15.416], [1.357, 4.62, 10.872], [1.196, 0.878, 8.209], [8.633, 5.627, 9.83], [10.424, 8.464, 5.786], [8.308, 5.422, 19.124], [1.282, 5.607, 16.61], [10.486, 0.732, 18.123], [8.833, 7.253, 18.401], [10.41, 1.812, 21.947], [3.546, 4.355, 19.646], [8.634, 0.432, 19.874], [6.904, 7.998, 18.467], [8.665, 1.642, 18.198], [10.196, 4.465, 19.66], [10.499, 9.828, 19.635], [6.937, 9.722, 19.564], [6.91, 5.591, 23.336], [10.676, 6.225, 18.988], [5.162, 9.543, 23.7], [3.101, 6.092, 18.803], [5.162, 8.175, 22.23], [5.106, 3.061, 20.145], [3.406, 4.341, 21.75], [6.91, 7.059, 21.941], [10.414, 4.34, 21.753], [10.41, 5.59, 23.338], [3.408, 1.812, 21.944], [6.857, 4.08, 19.638], [5.158, 4.294, 23.7], [1.663, 9.54, 23.702], [5.551, 6.354, 16.838], [10.409, 7.06, 21.945], [6.874, 0.208, 13.66], [1.662, 4.293, 23.712], [1.66, 1.482, 23.762], [8.66, 1.486, 23.761], [1.316, 10.245, 14.805], [8.657, 6.738, 23.759], [6.917, 4.338, 21.752], [5.161, 1.484, 23.754], [1.727, 8.477, 19.952], [5.161, 2.925, 22.229], [6.918, 9.588, 21.746], [1.683, 1.89, 18.263], [1.66, 8.174, 22.227], [1.659, 6.736, 23.759], [8.661, 8.177, 22.228], [1.663, 7.298, 17.944], [5.393, 5.47, 19.597], [1.784, 0.568, 19.859], [8.668, 3.078, 20.097], [10.409, 8.561, 18.049], [10.41, 10.837, 23.333], [3.451, 9.863, 19.503], [5.262, 0.384, 19.234], [6.273, 8.591, 15.456], [3.412, 7.06, 21.945], [6.913, 10.84, 23.332], [10.412, 9.589, 21.746], [3.573, 8.501, 17.946], [5.004, 7.127, 18.552], [5.066, 8.487, 20.149], [1.66, 2.927, 22.236], [8.662, 2.929, 22.234], [3.41, 10.836, 23.331], [8.666, 4.294, 23.711], [5.404, 0.462, 16.208], [1.584, 3.436, 19.958], [3.409, 5.589, 23.336], [6.914, 1.811, 21.942], [9.212, 9.809, 14.784], [5.162, 6.737, 23.762], [8.664, 9.543, 23.703], [3.268, 6.026, 13.401], [3.41, 9.588, 21.745], [1.168, 2.182, 16.235], [10.444, 1.121, 14.954], [10.217, 3.365, 17.979], [3.552, 9.658, 15.407], [1.636, 7.237, 13.613], [4.016, 9.512, 12.667], [10.638, 3.106, 14.146], [0.276, 8.375, 14.804], [4.275, 6.966, 12.043], [7.267, 1.96, 11.328], [3.149, 0.611, 17.669], [0.252, 4.104, 16.102], [1.765, 8.145, 16.135], [4.985, 1.872, 17.534], [7.551, 10.485, 17.715], [8.349, 8.949, 12.552], [4.269, 7.138, 14.757], [5.272, 0.607, 12.377], [8.794, 8.406, 20.114], [4.025, 1.348, 13.943], [6.896, 6.208, 14.607], [6.853, 2.751, 18.111], [3.379, 3.147, 18.08], [7.271, 10.373, 15.634]]}, "notes_on_the_results": {"known_limit": "Where our DFT code holds a lanthanide's 4f shell in the core, it uses pslibrary's PAW files with an added f projector. That projector was set by agreement with VASP, so a repeat in VASP isn't wholly independent. "}, "run_times": ["melt and quench of 2 cells with the learned potential PET-MAD, 64 runs (167 atoms): 2,138 to 7,939 s each on 4 vCPUs (AMD EPYC, Intel Xeon).", "r²SCAN relaxation in our DFT code, 128 runs (167 atoms): 136 to 1,283 s each on 16 vCPUs (AMD EPYC, Intel Xeon).", "HSE06 single point in our DFT code, 4 runs (167 atoms): 531 to 1,352 s each on 16 vCPUs (AMD EPYC, Intel Xeon)."]}